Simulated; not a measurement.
{"formula": "YPdZn4", "space_group": "Cmcm", "property": "electric field gradients and quadrupole couplings", "method": {"name": "r²SCAN", "program": "our DFT code", "known_error": "In our tests on 74 crystals, 83 quadrupole couplings of various elements lay typically 10% from the measured ones, and within 25% four times in five, though small ones can be far off."}, "notes": ["The gradients are for atoms at rest. Vzz is the tensor's principal value of largest size. A coupling is the size of eQVzz/h, for the isotope's tabulated quadrupole moment Q (Stone, IAEA, INDC(NDS)-0833, 2021). A site's number counts its element's sites in the structure's order.", "The gradient at Pd is what is left of large parts that cancel. In our repeats of gradients over 0.3 × 10²¹ V/m² that passed our other checks, our DFT code's and VASP's sizes differed by over a quarter at 3 of 36 sites of Pd and 12 of 55 of Pt."], "caution": "Some of these results are doubtful; see the notes after them.", "structure": {"cell": {"a": 4.03, "b": 15.723, "c": 6.558}, "sites": [["Y", "4c", 0, 0.3802, 0.25], ["Pd", "4c", 0, 0.7335, 0.25], ["Zn", "4a", 0, 0, 0], ["Zn", "4c", 0, 0.5702, 0.25], ["Zn", "8f", 0, 0.1692, 0.0589]], "relaxed_in": "r²SCAN", "starting_structure": "a calculated one from the Alexandria database"}, "values": {"sites": {"Y": {"Vzz_1e21_V_per_m2": -5.86, "asymmetry": 0.9}, "Pd": {"Vzz_1e21_V_per_m2": -6.32, "asymmetry": 0.19, "isotope": "105Pd", "quadrupole_coupling_size_MHz": 101, "highest_NQR_line_MHz": 30.1}, "Zn1": {"Vzz_1e21_V_per_m2": -3.57, "asymmetry": 0.56, "Vzz_axis": "at 24° to its shortest bond (to Zn)", "isotope": "67Zn", "quadrupole_coupling_size_MHz": 10.5, "highest_NQR_line_MHz": 3.0}, "Zn2": {"Vzz_1e21_V_per_m2": -3.85, "asymmetry": 0.5, "Vzz_axis": "along b (towards a neighbouring Pd)", "isotope": "67Zn", "quadrupole_coupling_size_MHz": 11.3, "highest_NQR_line_MHz": 3.26}, "Zn3": {"Vzz_1e21_V_per_m2": -3.5, "asymmetry": 0.23, "Vzz_axis": "at 19° to its shortest bond (to Zn)", "isotope": "67Zn", "quadrupole_coupling_size_MHz": 10.3, "highest_NQR_line_MHz": 3.07}}}, "ground_state": {"method": "r²SCAN", "program": "our DFT code", "energy_above_hull_meV_per_atom": 105, "magnetic_order": "none"}, "notes_on_the_results": {"notes": ["At Y and Pd, a coarser mesh of k-points may change the gradient by up to a quarter, or by 0.04 × 10²¹ V/m² where it is small.", "Where the asymmetry is near 1, Vzz's sign and axis say little."]}, "run_times": {"this_property": ["Our DFT code, r²SCAN single point with electric field gradients, 2 runs (12 atoms): 14 s (480 k-points) and 34 s (960 k-points) on 16 vCPUs (Intel Xeon)."]}}